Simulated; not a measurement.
{"formula": "CoPt4Cu5", "space_group": "P-1", "property": "Bader charges", "method": {"name": "r²SCAN, with Bader's analysis of the density", "program": "our DFT code", "known_error": "In our tests on over 100 crystals, our DFT code's and VASP's mean charges of an element differed by 0.01 e in the median, and by about 0.3 e at most, in perchlorates, where our DFT code's match a calculation with all the electrons."}, "notes": ["Sites are numbered by element in the order of the structure's list, and are given only where an element's atoms differ by 0.05 e or more.", "A Bader charge is not an oxidation state: in a salt it's usually smaller, and in an alloy it also counts how the atoms share the space.", "Our own script averages the atoms' charges, and gives any maximum of the density on a bond between two like atoms of a non-metal or metalloid to those atoms.", "Electrons between the atoms, as in an electride, count as an atom's unless the density has a maximum there.", "The values leave out spin–orbit coupling.", "The remaining notes are on the crystal's structure and ground state.", "r²SCAN puts the magnetic metals Cr, Fe and Co too low in energy beside many of their compounds, so one that has been made can seem unstable, most of all where that element is among its competing phases.", "r²SCAN can give a metal moments that are too large, or that the real one lacks, and can choose the wrong order."], "structure": {"cell": {"a": 4.466, "b": 5.244, "c": 6.088, "alpha": 76.49, "beta": 74.01, "gamma": 77.46}, "sites": [["Co", "1a", 0, 0, 0], ["Pt", "2i", 0.1892, 0.2982, 0.6075], ["Pt", "2i", 0.3934, 0.1035, 0.1972], ["Cu", "1c", 0, 0.5, 0], ["Cu", "2i", 0.2057, 0.7921, 0.6044], ["Cu", "2i", 0.4069, 0.5947, 0.1973]], "relaxed_in": "r²SCAN", "starting_structure": "a calculated one from the Alexandria database"}, "values": {"mean_charges_e": {"Co": 0.62, "Pt": -0.53, "Cu": 0.3}, "charges_of_unlike_sites_e": {"Cu1": 0.21, "Cu2": 0.33, "Cu3": 0.31}, "mean_basin_volumes_Å3": {"Co": 10.2, "Pt": 17.2, "Cu": 10.5}}, "ground_state": {"method": "r²SCAN", "program": "our DFT code", "energy_above_hull_meV_per_atom": 28, "magnetic_order": "ferromagnetic"}, "run_times": {"this_property": ["Our DFT code, r²SCAN single point with Bader charges (10 atoms, 672 k-points, spin-polarised): 2.9 min on 16 vCPUs (AMD EPYC)."]}}